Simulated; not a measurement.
{"formula": "NiRh3Pt", "space_group": "C2/m", "property": "orbital make-up of the electronic states", "method": {"name": "r²SCAN, with Löwdin's projections of the states", "program": "our DFT code", "known_error": "In our tests on 61 crystals, our DFT code and VASP agreed within 0.05 eV on a centre and 1 point on a share nine times in ten, but another choice of orbitals often changes a share by 10 to 60% of itself, and typically moves a centre by 0.1 eV, or by 0.3 for an early metal's d and 0.7 for a metal's p."}, "notes": ["Our DFT code projects the states on free atoms' orbitals, made orthogonal by Löwdin's method, and our own script averages over energy, so counts and shares are approximate.", "A shell's centre is the mean energy of the middle 80% of its filled states, over all its element's atoms, and its marks are the means around their 10% and 90% points. Its count includes its share of the bonds, so a formally empty shell has one too.", "Energies are from the Fermi level, and states are counted down to −12 eV. A shell may have gaps between its marks, so its centre is a mean and needn't be a level. Weight in a distant band can pull a mark far out, and the centre too.", "Densities of states are of both spins, and are converged to about 5%, except beside narrow peaks and in dips. Those at the Fermi level are averaged over about 0.1 eV, so beside a steep edge they take in its tail.", "The rest of the states lies in shells that aren't named, such as most elements' outer s, or in no orbital, as between the atoms. Most metals' empty p shells aren't projected on, so their neighbours' counts and shares take in part of that weight.", "These states are calculated without spin–orbit coupling, which would split Pt 5d.", "The remaining notes are on the crystal's structure and ground state.", "r²SCAN can give a metal moments that are too large, or that the real one lacks, and can choose the wrong order."], "values": {"filled_shells": {"Ni 3d": {"electrons_per_atom": 8.7, "centre_eV": -2.12, "lower_mark_eV": -4.2, "upper_mark_eV": -0.6}, "Rh 4d": {"electrons_per_atom": 8.2, "centre_eV": -3.05, "lower_mark_eV": -5.6, "upper_mark_eV": -0.6}, "Pt 5d": {"electrons_per_atom": 8.9, "centre_eV": -3.9, "lower_mark_eV": -6.0, "upper_mark_eV": -1.0}}, "states_at_the_fermi_level_per_eV_per_atom": 1.32, "mean_states_per_eV_per_atom_in_ranges_from_the_fermi_level": {"−1.5 to 0 eV": 1.41, "−0.3 to 0 eV": 1.25, "0 to 0.3 eV": 1.41, "0 to 1.5 eV": 0.88}, "shares_at_the_fermi_level_percent": {"Rh 4d": 63, "Ni 3d": 20, "Pt 5d": 12, "the rest": 5}, "states_at_the_fermi_level_per_eV_per_atom_of_its_element": {"Ni 3d": 1.34, "Rh 4d": 1.38, "Pt 5d": 0.8}}, "structure": {"cell": {"a": 13.638, "b": 3.758, "c": 5.391, "beta": 101.36}, "sites": [["Ni", "4i", 0, 0, 0.2441], ["Rh", "4i", 0.1991, 0, 0.3461], ["Rh", "4i", 0.2003, 0, 0.8532], ["Rh", "4i", 0.4034, 0, 0.9516], ["Pt", "4i", 0.4021, 0, 0.4507]], "relaxed_in": "r²SCAN", "starting_structure": "a calculated one from the Alexandria database"}, "ground_state": {"method": "r²SCAN", "program": "our DFT code", "energy_above_hull_meV_per_atom": 41, "magnetic_order": "ferromagnetic"}, "notes_on_the_results": {"notes": ["Within 1.5 eV of the Fermi level the density of states, per eV and atom and averaged over about 0.1 eV, is highest (1.63) at −1.25 eV. Within 1.5 eV of the Fermi level it is lowest (0.27) at the upper end of that range."]}, "run_times": {"this_property": ["Our DFT code, r²SCAN single point with density of states (10 atoms, 700 k-points, 4,212-point k-mesh for the density of states, spin-polarised): 2.2 min on 16 vCPUs (AMD EPYC)."]}}